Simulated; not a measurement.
{"material": "amorphous Al₂O₃", "defect": "interstitial Mg", "method": "These results are calculated by density functional theory, in the hybrid HSE06 unless a key names another functional. The film is modelled by 6 periodic cells, with no surface, which were chosen from 8 for a low energy and a wide gap. First the learned potential PET-MAD-S 1.6 quenched them from the melt at about 60 K/ps, with springs to keep hot anions from pairing. r²SCAN then aged each by keeping whichever of over 100 local disturbances lowered it, and r²SCAN+rVV10 relaxed it to zero stress. Plain r²SCAN then relaxed its atoms once more. Each site is a random hollow of a cell. The film only relaxes about the defect, and isn't melted or annealed with it, so an impurity that was there during growth may be bonded otherwise. The search can move the defect by a bond or more, and to another place at each charge. Our plane-wave PAW DFT code relaxed each charge at fixed volume and spin, first in r²SCAN (500 eV) from distorted starts and from the neighbouring charges' structures, and then in HSE06 (450 eV) from the best of those, at the k-point (¼, ¼, ¼), with Γ too for the band edges. Spin–orbit coupling and zero-point motion are left out. Charged cells have Kumagai and Oba's correction, and vertical levels that of Gake et al., both in our own code, with the film's dielectric constants from perturbation theory in r²SCAN, at Γ in one to three of its cells.", "known_error": "In our tests, mostly on vacancies, H and main-group guests in oxides and nitrides, a site's thermodynamic level in HSE06 moved by 0.05 eV in VASP at the same structures (root mean square), by 0.2 in a cell four times as large, and by 0.2 with 60% more starts, which moved a mean of six sites by 0.1. Most hardly moved, and a few by 1 eV or more. Those starts moved HSE06's vertical levels by 0.4 eV, and formation energies in both HSE06 and r²SCAN by 0.2, apart from two sites in Si₃N₄. Where we compared them, HSE06's gaps of such cells lay from about 1.5 eV under measured ones (SiO₂ and AlN) to about 1 over (Nb₂O₅), so whether a level near an edge is in a real film's gap isn't settled.", "check_against_measurements": "In HSE06, eleven vertical levels in amorphous oxides were 0.9 eV from measured absorption, photoemission and detrapping energies (root mean square), which misses our bar of 0.6, though an absorption also has the attraction that these leave out. The error in a change was 1.2 eV, against 2.1 for predicting none. HSE06's thermodynamic levels in two silicate glasses failed against redox potentials in melts: under 80% of pairs were in order, and changes were worse than predicting none. A melt compensates each charge and these cells don't, and the errors follow the defect's charge, by about 1 eV for each unit.", "definitions": "A level is the Fermi level at which two relaxed charges are equal in energy, whatever barrier lies between them. A vertical level keeps the atoms of its first charge, and has no attraction between electron and hole. Each method's edges are its own highest filled and lowest empty levels of the same cell with nothing added. They can be tail states, and they and the film's own traps can lie on the miscoordinated atoms that a fast quench leaves. U is the level at which a charge gains an electron less that at which it loses one. It is given only at sites where every carrier is on or beside the defect, and the spin on the Mg changes in both steps with no bond between anions made or broken, so its mean needn't be the difference of the mean levels. A carrier counts as spread if under about half of it lies in a sphere of 15 atoms' volume. So small a cell can't hold a shallow, hydrogen-like state. A state with no unpaired electron is spin-restricted. Each method has its own state of each charge, which is the lowest that it found, except that one with a spread carrier has to be 0.7 eV lower to count, and one with a carrier trapped elsewhere 0.5 eV. Charges that weren't tried can be lower, as the film itself can trap further carriers. A bond is any contact within 0.45 Å of the covalent radii's sum that no third atom bridges at over 80°. Formation energies have the Fermi level at the method's own valence edge, and exchange atoms with hcp Mg. They leave out what the glass itself gained, where undoing the defect shows a gain. If the Mg held all the change, its formal valence would be the charge. An atom's spin or share is that in its Voronoi cell.", "charges_tried": ["+2", "+1", "0"], "site": "6 of 6", "place_angstrom": [2.68, 2.78, 2.67], "the_host_cells_atoms_by_number_of_bonds_in_r2scan": {"Al": {"4": 23, "5": 18, "6": 3}, "O": {"2": 2, "3": 60, "4": 4}}, "structure_before_relaxing_made_from_the_r2scan_host": {"lattice_angstrom": [[10.379, -0.126, -0.168], [-0.122, 10.994, 0.298], [-0.164, 0.294, 10.325]], "positions_angstrom": {"Al1": [9.37, 5.5, 9.98], "Al2": [4.65, 4.14, 8.92], "Al3": [6.24, 9.67, 0.53], "Al4": [5.31, 1.0, 8.33], "Al5": [2.15, 4.43, 6.67], "Al6": [9.16, 10.41, 7.39], "Al7": [10.15, 7.38, 1.06], "Al8": [6.72, 7.25, 6.27], "Al9": [5.57, 5.66, 3.26], "Al10": [0.75, 8.6, 6.04], "Al11": [1.83, 10.7, 7.97], "Al12": [3.55, 9.36, 9.43], "Al13": [1.16, 7.33, 8.89], "Al14": [2.05, 1.73, 5.33], "Al15": [7.47, 1.43, 6.8], "Al16": [10.28, 11.08, 3.56], "Al17": [8.65, 8.2, 3.78], "Al18": [3.04, 5.98, 4.01], "Al19": [3.95, 3.55, 1.84], "Al20": [4.0, 6.62, 7.93], "Al21": [2.92, 0.42, 2.65], "Al22": [7.67, 2.97, 0.29], "Al23": [0.22, 1.63, 0.87], "Al24": [8.01, 4.48, 5.14], "Al25": [8.55, 0.62, 9.44], "Al26": [1.61, 8.7, 3.57], "Al27": [1.1, 4.72, 2.21], "Al28": [7.91, 8.29, 9.04], "Al29": [9.87, 2.8, 3.22], "Al30": [7.86, 5.78, 2.03], "Al31": [0.35, 6.05, 4.68], "Al32": [4.38, 8.55, 2.34], "Al33": [7.7, 0.39, 2.15], "Al34": [0.78, 10.07, 10.88], "Al35": [10.03, 5.36, 7.37], "Al36": [4.69, 3.72, 5.64], "Al37": [6.99, 10.04, 4.84], "Al38": [2.98, 2.4, 10.17], "Al39": [3.97, 9.02, 6.15], "Al40": [5.11, 0.81, 4.88], "Al41": [5.52, 6.89, 0.17], "Al42": [7.06, 4.31, 7.69], "Al43": [6.58, 2.65, 3.2], "Al44": [0.52, 2.28, 8.1], "O45": [4.55, 5.19, 4.71], "O46": [7.18, 8.22, 4.81], "O47": [6.41, 8.48, 9.95], "O48": [0.77, 9.97, 4.61], "O49": [6.97, 5.53, 6.29], "O50": [1.69, 1.3, 7.05], "O51": [0.57, 3.09, 1.83], "O52": [8.92, 2.34, 10.09], "O53": [8.6, 4.95, 8.4], "O54": [5.81, 9.51, 2.21], "O55": [10.44, 4.52, 3.46], "O56": [5.61, 1.06, 6.58], "O57": [8.2, 3.13, 3.87], "O58": [7.76, 3.13, 6.46], "O59": [5.17, 9.98, 5.28], "O60": [2.89, 7.78, 8.69], "O61": [2.81, 4.63, 2.67], "O62": [3.76, 3.77, 0.11], "O63": [8.71, 7.18, 10.12], "O64": [7.9, 10.87, 6.22], "O65": [0.64, 3.85, 7.33], "O66": [8.39, 4.48, 0.94], "O67": [7.63, 10.67, 0.83], "O68": [3.2, 5.08, 7.87], "O69": [5.5, 3.97, 2.48], "O70": [1.29, 2.3, 9.73], "O71": [0.74, 8.18, -0.24], "O72": [4.92, 7.58, 6.72], "O73": [1.93, 5.6, 5.42], "O74": [5.42, 2.56, 4.56], "O75": [4.33, 7.06, 3.25], "O76": [9.32, 1.2, 2.35], "O77": [6.41, 3.8, 9.38], "O78": [3.05, 9.62, 2.83], "O79": [6.94, 1.99, 1.59], "O80": [3.31, 0.85, 4.36], "O81": [7.06, 1.18, 8.53], "O82": [4.19, 8.06, 0.6], "O83": [9.46, 1.14, 7.66], "O84": [2.98, 3.16, 5.77], "O85": [8.5, 10.0, 3.59], "O86": [2.47, 8.45, 5.41], "O87": [6.21, 6.28, 1.62], "O88": [0.34, 5.85, 1.19], "O89": [2.14, 10.47, 9.74], "O90": [10.05, 7.63, 4.68], "O91": [1.61, 6.89, 3.4], "O92": [10.93, 8.78, 1.91], "O93": [3.58, 1.74, 1.61], "O94": [5.32, 3.91, 7.24], "O95": [10.02, 11.2, 10.48], "O96": [4.12, 2.17, 8.88], "O97": [3.39, 10.0, 7.56], "O98": [0.5, 5.73, 9.14], "O99": [4.87, 10.58, 9.69], "O100": [1.16, 11.48, 2.37], "O101": [6.63, 0.63, 3.67], "O102": [5.1, 6.08, 9.18], "O103": [7.79, 7.94, 7.4], "O104": [0.53, 7.24, 7.24], "O105": [0.4, 9.88, 7.29], "O106": [7.31, 5.49, 3.72], "O107": [0.53, 1.77, 4.43], "O108": [8.49, 9.93, 8.92], "O109": [8.81, 7.24, 2.33], "O110": [9.52, 5.26, 5.68], "Mg111": [2.68, 2.78, 2.67]}}, "gap_in_hse06_ev": 5.28, "gap_in_r2scan_ev": 4.16, "levels": [{"charges": "+2/+1", "above_valence_edge_in_hse06_ev": 4.77, "below_conduction_edge_in_hse06_ev": 0.5, "above_valence_edge_in_r2scan_ev": 3.84, "notes_on_hse06": ["Here the spin changes on the atoms beside the Mg, and hardly on the Mg itself."]}, {"charges": "+1/0", "above_valence_edge_in_hse06_ev": 3.66, "below_conduction_edge_in_hse06_ev": 1.62, "above_valence_edge_in_r2scan_ev": 2.9, "notes_on_hse06": ["Here the spin changes on the atoms beside the Mg, and hardly on the Mg itself."]}, {"charges": "+2/0", "above_valence_edge_in_hse06_ev": 4.22, "below_conduction_edge_in_hse06_ev": 1.06, "above_valence_edge_in_r2scan_ev": 3.37}], "vertical_levels": [{"from_charge": "+1", "to_charge": "+2", "above_valence_edge_in_hse06_ev": 2.31, "below_conduction_edge_in_hse06_ev": 2.96}, {"from_charge": "0", "to_charge": "+1", "above_valence_edge_in_hse06_ev": 1.39, "below_conduction_edge_in_hse06_ev": 3.89}], "states_in_hse06": [{"charge": "+2", "unpaired_electrons": 0, "lowest_of_the_charges_tried_at_fermi_levels": "below 4.22 eV", "formation_energy_in_r2scan_ev": -4.22, "correction_included_in_hse06_ev": 1.15, "bonds_of_the_added_Mg": "O at 1.92, O at 2.01, O at 2.02, O at 2.02, O at 2.05 Å", "unpaired_electrons_tried_in_either_method": [0], "starts": {"HSE06": 1, "r²SCAN": 8}, "largest_force_ev_per_angstrom": 0.018, "relaxed_positions_of_atoms_that_moved_over_0.15_angstrom": {"Al5": [2.18, 4.43, 6.84], "Al14": [2.15, 1.6, 5.42], "Al16": [10.16, 10.5, 3.11], "Al17": [8.56, 8.05, 3.84], "Al18": [3.12, 6.6, 4.55], "Al27": [1.04, 4.65, 1.99], "O45": [4.38, 5.23, 4.73], "O51": [0.39, 3.05, 1.76], "O55": [10.62, 4.51, 3.42], "O61": [2.7, 4.35, 2.5], "O71": [0.82, 8.21, -0.07], "O75": [4.42, 7.23, 3.44], "O76": [9.37, 1.01, 2.48], "O85": [8.46, 9.81, 3.53], "O86": [2.59, 8.26, 5.43], "O92": [10.71, 8.91, 2.03], "O100": [1.19, 11.37, 2.19], "O107": [0.91, 2.23, 4.41], "O109": [8.81, 7.1, 2.39], "Mg111": [2.01, 3.91, 4.23]}}, {"charge": "+1", "unpaired_electrons": 1, "carriers": "on or beside the defect", "formation_energy_in_r2scan_ev": -0.38, "correction_included_in_hse06_ev": 0.38, "bonds_of_the_added_Mg": "O at 1.96, O at 1.96, O at 1.97, O at 2.10, O at 2.23, O at 2.36 Å", "atoms_with_most_spin": [{"atom": "Al21", "spin": 0.5, "from_the_added_atom_angstrom": 2.6, "bonds": "O at 1.81, O at 1.84, O at 1.96, O at 2.08 Å"}], "other_minima": [{"uncorrected_energy_over_this_in_hse06_ev": -0.43, "unpaired_electrons": 1, "carriers": "some trapped elsewhere in the film"}], "unpaired_electrons_tried_in_either_method": [1], "starts": {"HSE06": 2, "r²SCAN": 17}, "largest_force_ev_per_angstrom": 0.019, "relaxed_positions_of_atoms_that_moved_over_0.15_angstrom": {"Al16": [10.28, 10.54, 3.07], "Al19": [4.06, 3.73, 1.72], "Al21": [3.26, 0.14, 2.47], "Al26": [1.6, 8.56, 3.66], "Al27": [1.04, 4.9, 2.25], "O54": [5.81, 9.35, 2.21], "O55": [10.28, 4.59, 3.39], "O61": [2.75, 4.47, 2.72], "O62": [3.79, 3.92, 0.03], "O75": [4.3, 6.92, 3.19], "O76": [9.47, 1.1, 2.4], "O78": [2.98, 9.33, 2.82], "O84": [3.09, 3.11, 5.87], "O85": [8.49, 9.89, 3.48], "O91": [1.58, 6.76, 3.34], "O92": [10.77, 8.94, 1.99], "O93": [3.48, 2.03, 1.62], "O100": [1.38, 11.51, 2.39], "O107": [0.82, 2.22, 4.43], "Mg111": [2.05, 2.37, 2.92]}}, {"charge": "0", "unpaired_electrons": 0, "carriers": "on or beside the defect", "lowest_of_the_charges_tried_at_fermi_levels": "above 4.22 eV", "formation_energy_in_r2scan_ev": 2.52, "bonds_of_the_added_Mg": "O at 1.90, O at 1.93, O at 1.96, O at 2.12, O at 2.23 Å", "shortest_new_or_shortened_unbridged_contacts_between_the_films_cations": ["Al21–Al38 at 2.50 Å"], "unpaired_electrons_tried_in_either_method": [0, 2], "starts": {"HSE06": 1, "r²SCAN": 31}, "largest_force_ev_per_angstrom": 0.043, "relaxed_positions_of_atoms_that_moved_over_0.15_angstrom": {"Al14": [2.04, 1.85, 5.73], "Al16": [10.2, 10.46, 2.99], "Al17": [8.54, 8.08, 3.81], "Al21": [3.23, 0.29, 1.65], "Al29": [9.85, 2.74, 3.37], "Al38": [3.0, 2.12, 10.0], "Al40": [4.92, 0.83, 4.96], "Al44": [0.42, 2.35, 8.2], "O48": [0.69, 9.87, 4.49], "O50": [1.62, 1.32, 7.32], "O51": [0.69, 2.98, 2.01], "O62": [3.84, 3.48, 0.17], "O71": [0.82, 8.06, -0.13], "O76": [9.44, 1.06, 2.42], "O78": [3.05, 9.55, 2.64], "O80": [3.14, 0.84, 4.86], "O84": [3.02, 3.27, 5.95], "O85": [8.44, 9.84, 3.43], "O89": [2.07, 10.33, 9.6], "O90": [9.93, 7.55, 4.73], "O92": [10.76, 8.95, 1.9], "O93": [3.74, 1.85, 2.44], "O94": [5.3, 4.06, 7.26], "O96": [4.13, 2.18, 8.66], "O107": [0.72, 2.19, 4.64], "Mg111": [2.02, 1.9, 3.25]}}]}